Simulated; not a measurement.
{"formula": "FeS", "space_group": "Cmme", "property": "magnetocrystalline anisotropy and orbital moments", "method": {"name": "r²SCAN with spin–orbit coupling, by second variation with a local stand-in for r²SCAN's exchange–correlation kernel in the spins' response", "program": "dft", "known_error": "On insulators with first-row d³ or high-spin d⁵ ions in our tests, it missed the measured anisotropy by up to 0.35 meV per magnetic atom."}, "notes": ["The finest k-mesh has 600 points, with 163 empty bands and a smearing of 0.05 eV.", "The remaining notes are on the crystal's structure and ground state.", "In square sheets of Fe in tetrahedra, r²SCAN gives moments that are too large, and often a gap. Real crystals with such sheets are mostly metals, with smaller moments or, as in FeSe and LiFeAs, no magnetic order.", "r²SCAN+rVV10 can choose the wrong magnetic order, or give one to a crystal that really has none."], "caution": "Some of these results are doubtful; see the notes after them.", "values": {"anisotropy_constant_MJ_per_m3": null}, "structure": {"cell": {"a": 5.303, "b": 5.51, "c": 5.025}, "sites": [["Fe", "4a", 0.25, 0, 0], ["S", "4g", 0, 0.25, 0.2506]], "relaxed_in": "r²SCAN+rVV10", "starting_structure": "a calculated one from the Open Quantum Materials Database"}, "ground_state": {"method": "r²SCAN+rVV10", "program": "dft", "energy_above_hull_meV_per_atom": 0, "magnetic_order": "antiferromagnetic"}, "notes_on_the_results": {"notes": ["None of the figures below is given as a value, since r²SCAN gives its sheets of Fe a gap and moments that are probably false, and with those it orders FeTe at ten times its measured temperature.", "Spin–orbit coupling is added to the collinear state by second variation. In r²SCAN the spin moments within atomic spheres are Fe ±2.93 μB. Without spin–orbit coupling, and on a rough k-mesh, the gap is about 0.6 eV.", "The easiest direction comes out as c. Spins along a cost 0.061 meV per magnetic atom more, and along b, the hardest, 0.139. The barrier between the first two is K = 0.267 MJ/m³, to within about 0.004 from the k-points and their smearing. In our tests on insulators semilocal functionals have missed by as much as this K, so which direction is easiest is in some doubt.", "In meV per magnetic atom, the energy along a less that along c is made of +0.130 from spin–orbit coupling in second variation and −0.069 from the dipolar fields of every atom's moment, an anion's too (without a sample's shape). Half the change in each element's spin–orbit energy is Fe +0.142, S −0.013. That splits what two elements cause together equally between them, and would add up to the first part if second order were exact.", "Orbital moments within atomic spheres, in second variation, with the spins along c and then along a, and positive where parallel to the atom's spin: Fe 0.042 and 0.043 μB.", "In the calculated order, spins are parallel out to 2.65 Å, and opposed in all of the Fe–Fe pairs at 2.76 Å and in all at 3.82 Å. The real crystal's pattern can be another.", "The remaining notes are on the crystal's structure and ground state.", "The crystal's relaxation moved far from the starting structure.", "The crystal's relaxation began in space group Cmce with 8 atoms in the primitive cell, and ended within 0.03 Å of the higher symmetry of space group Cmme."]}, "run_times": {"this_property": ["r²SCAN single point with force-theorem magnetic anisotropy, 2 runs (16 atoms, 75 k-points, spin-polarised): 32 s and 2.0 min (600-point k-mesh for the non-self-consistent bands) on 16 vCPUs (AMD EPYC).", "pymatgen, Ewald sums of magnetic dipoles: 2 s on 4 vCPUs (AMD EPYC).", "Together these used 41 vCPU-minutes."]}}